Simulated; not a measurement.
{"formula": "Cu2TiS3", "space_group": "C2/m", "property": "Seebeck coefficient against doping and temperature", "of": {"carriers": "holes"}, "method": {"name": "Boltzmann equation at a constant relaxation time, on HSE06's bands with spin–orbit coupling, as our own script fitted them to its levels and r²SCAN's", "program": "The DFT code and BoltzTraP2 26.3.1", "known_error": "In our tests on 16 doped crystals with gaps under 1 eV in r²SCAN, it missed 66 measured coefficients by 20 μV/K in the median, and nine in ten by under 70."}, "notes": ["BoltzTraP2 interpolated the bands from 351 k-points that symmetry leaves distinct, and misses further points near the edges by about 4 meV.", "Each mass is that of one parabolic band with as many holes and the same conductivity or Seebeck coefficient. Those are of the holes alone, and count the undoped crystal's own among them.", "The values without an axis are for grains of all orientations side by side. In so low a symmetry the axes are the conductivity's principal ones, which are found anew at each doping and temperature.", "While one sign of carrier conducts, the coefficient depends on how the relaxation time changes with energy, and not on its length. The second set of values has scattering in proportion to the density of states, which in doped crystals missed measurements by more, nearly always falling short, and sometimes had the wrong sign.", "Doping only moves the Fermi level in the static crystal's bands, which is crude at 10²¹ per cm³. Phonon drag and polarons are left out, and whether the crystal can be so doped or so heated isn't calculated.", "The remaining notes are on the crystal's structure and ground state.", "r²SCAN puts Cu's and Ag's filled d levels too high, so such a compound's gap is typically 0.6 to 1.1 eV too narrow, and can close."], "caution": "Some of these results are doubtful; see the notes after them.", "values": {"net_doping_per_cm3": [1e+18, 1e+19, 1e+20, 1e+21], "seebeck_coefficient_microvolt_per_K": {"300 K": [550, 356, 187, 66], "600 K": [673, 475, 284, 122], "900 K": [555, 535, 342, 163]}, "seebeck_coefficient_with_scattering_by_density_of_states_microvolt_per_K": {"300 K": [441, 247, 88, 22], "600 K": [570, 373, 189, 59], "900 K": [422, 444, 255, 97]}, "seebeck_coefficient_by_axis_microvolt_per_K": {"best conducting": {"300 K": [548, 354, 188, 50], "600 K": [662, 464, 272, 149], "900 K": [502, 560, 369, 190]}, "second": {"300 K": [545, 351, 185, 88], "600 K": [689, 492, 302, 96], "900 K": [582, 513, 318, 132]}, "third": {"300 K": [562, 367, 189, 62], "600 K": [667, 470, 276, 115], "900 K": [607, 527, 333, 155]}}, "conductivity_over_relaxation_time_1e18_per_ohm_m_s": {"300 K": [0.041, 0.41, 3.7, 27], "600 K": [0.032, 0.31, 3.0, 25], "900 K": [0.034, 0.26, 2.6, 22]}, "conductivity_over_relaxation_time_by_axis_1e18_per_ohm_m_s": {"best conducting": {"300 K": [0.052, 0.51, 4.7, 34], "600 K": [0.038, 0.38, 3.7, 30], "900 K": [0.042, 0.31, 3.0, 29]}, "second": {"300 K": [0.042, 0.41, 3.7, 29], "600 K": [0.033, 0.33, 3.2, 28], "900 K": [0.037, 0.29, 2.8, 23]}, "third": {"300 K": [0.03, 0.29, 2.8, 19], "600 K": [0.023, 0.23, 2.2, 17], "900 K": [0.023, 0.18, 1.8, 15]}}, "undoped_seebeck_coefficient_microvolt_per_K": {"600 K": 168, "900 K": 100}, "undoped_seebeck_coefficient_with_scattering_by_density_of_states_microvolt_per_K": {"600 K": 96, "900 K": -60}, "undoped_seebeck_coefficient_by_axis_microvolt_per_K": {"best conducting": {"600 K": -88, "900 K": -56}, "second": {"600 K": 214, "900 K": 117}, "third": {"600 K": 667, "900 K": 491}}, "undoped_conductivity_over_relaxation_time_1e18_per_ohm_m_s": {"600 K": 0.00043, "900 K": 0.021}, "undoped_conductivity_over_relaxation_time_by_axis_1e18_per_ohm_m_s": {"best conducting": {"600 K": 0.00057, "900 K": 0.031}, "second": {"600 K": 0.00046, "900 K": 0.022}, "third": {"600 K": 0.00025, "900 K": 0.011}}, "undoped_carriers_of_each_sign_per_cm3": {"600 K": 7800000000000000.0, "900 K": 4.5e+17}, "fermi_level_below_the_valence_band_top_eV": {"300 K": [-0.09, -0.03, 0.04, 0.17], "600 K": [-0.26, -0.14, -0.02, 0.15], "900 K": [-0.45, -0.28, -0.1, 0.12]}, "conductivity_mass_in_electron_masses": {"300 K": [0.68, 0.69, 0.75, 1.0], "600 K": [0.89, 0.9, 0.93, 1.1], "900 K": [1.1, 1.1, 1.1, 1.3]}, "seebeck_mass_in_electron_masses": {"300 K": [1.6, 1.6, 1.8, 2.3], "600 K": [2.0, 2.0, 2.1, 2.3], "900 K": [2.2, 2.2, 2.2, 2.3]}, "highest_power_factor_over_relaxation_time_1e10_W_per_m_K2_s": {"300 K": 15, "600 K": 37, "900 K": 59}, "doping_at_that_power_factor_per_cm3": {"300 K": 2e+20, "600 K": 7e+20, "900 K": 1e+21}, "seebeck_coefficient_at_that_power_factor_microvolt_per_K": {"300 K": 133, "600 K": 145, "900 K": 163}, "gap_of_these_bands_eV": 1.03}, "structure": {"cell": {"a": 17.871, "b": 3.605, "c": 6.39, "beta": 93.38}, "sites": [["Cu", "4i", 0.0383, 0, 0.1761], ["Cu", "4i", 0.2952, 0, 0.5455], ["Ti", "4i", 0.3513, 0, 0.946], ["S", "4i", 0.0917, 0, 0.8541], ["S", "4i", 0.2424, 0, 0.2132], ["S", "4i", 0.4179, 0, 0.6464]], "relaxed_in": "r²SCAN", "starting_structure": "a calculated one from the Alexandria database"}, "ground_state": {"method": "r²SCAN", "program": "dft", "energy_above_hull_meV_per_atom": 20, "magnetic_order": "none"}, "notes_on_the_results": {"notes": ["The bands are r²SCAN's, corrected by a fit to HSE06's own levels at 51 k-points. Near the edges the fit misses a point that is left out of it by about 12 meV, on average.", "The bands have a gap of 1.03 eV, against a gap of 0.43 eV in r²SCAN with spin–orbit coupling.", "Within 0.3 eV of their top, the valence bands have maxima at a point near k = (0.01, 0.14, 0) (2 valleys), at a point near k = (0.71, 0.03, −0.15) (2 valleys, 0.05 eV lower), at Γ (one valley, 0.06 eV lower) and at a point near k = (0, 0.04, 0) (2 valleys, 0.14 eV lower). Here k is in the reciprocal axes of the conventional cell. Near the valence band's top the fit misses one of HSE06's own levels by 41 meV, so a valley there may be only the fit's, and the holes' masses and coefficients may be well off. Valleys with a barrier of under 15 meV between them count as one.", "The undoped crystal's own electrons and holes change the coefficient by 10 μV/K or more up to 10¹⁸ per cm³ at 900 K, and the second set's often at heavier doping and lower temperature too. Those values hang on the gap, and on giving electrons and holes the same relaxation time.", "The undoped values hang on the gap, and the coefficient above all on the assumption that electrons and holes have the same relaxation time. At 900 K the two sets disagree even in its sign, so the bands alone don't settle it. At 600 K they hold only for a perfect crystal, since a real one's defects can outnumber so few carriers. At 300 K the gap is too wide for the sums to give them.", "The highest power factor is sought among the dopings of 10¹⁷ to 10²¹ per cm³ that give the coefficient the carriers' own sign, and leave the Fermi level within 0.5 eV of the gap. At 900 K it is still rising at one of those limits."]}, "run_times": {"this_property": ["r²SCAN+SOC single point with band energies, 8 runs (12 atoms, 135 k-points): from 12 s (bands at 9 k-points) to 44 s (bands at 66 k-points) on 16 vCPUs, summing to 4.0 min.", "Gaussian-process model of a hybrid's correction to the bands, 4 runs: 1 to 2 s each on 4 vCPUs (Intel Xeon), summing to 7 s.", "HSE06+SOC single point with band energies, 3 runs (12 atoms, 25 k-points, light settings): from 55 s to 90 s (both of those: bands at 12 k-points) on 16 vCPUs, summing to 3.4 min.", "BoltzTraP2, band interpolation and Boltzmann transport (12 atoms, 11 bands, 351 irreducible k-points): 6 s on 4 vCPUs (Intel Xeon).", "BoltzTraP2, band interpolation and search for valleys (12 atoms, 11 bands, 351 irreducible k-points): 4 s on 4 vCPUs (Intel Xeon).", "Together these used 2.0 vCPU-hours."]}}